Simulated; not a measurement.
{"formula": "Na2ThSnTe4", "space_group": "P2/m", "property": "Mössbauer parameters", "of": {"nucleus": "119Sn"}, "method": {"name": "r²SCAN+rVV10", "program": "dft", "known_error": "In our tests its isomer shifts missed 27 measured ones by 0.12 mm/s on average, and its splittings were typically a quarter off, and too large for tin(II)."}, "notes": ["The parameters are for atoms at rest. Velocities are for the γ ray of 23.87 keV. The splitting has the sign of eQVzz, for the excited level's tabulated quadrupole moment Q of −132 mb (Stone, IAEA, INDC(NDS)-0833, 2021).", "The isomer shift is against CaSnO₃ or SnO₂, from the density at the nucleus by a straight line that is fitted to the measured shifts of 27 sites. How well it ranks similar crystals hasn't been tested.", "Spin–orbit coupling is left out, which can move the gradients at and beside Th, Sn and Te. In our tests it moved some heavy elements' by next to nothing, and Bi's in Bi₂Se₃ by over half.", "The remaining notes are on the crystal's structure and ground state.", "Without spin–orbit coupling, a narrow gap in r²SCAN+rVV10 of a compound of Sb, Te, Hg or Tl can be too wide as well as too narrow."], "values": {"sites": {"Sn": {"isomer_shift_mm_per_s": 3.74, "quadrupole_splitting_mm_per_s": -0.25, "Vzz_1e21_V_per_m2": 3.06, "asymmetry": 0.07, "Vzz_axis": "at 17° to its shortest bond (to Te)"}}}, "structure": {"cell": {"a": 7.737, "b": 4.533, "c": 7.918, "beta": 109.13}, "sites": [["Na", "1a", 0, 0, 0], ["Na", "1f", 0, 0.5, 0.5], ["Th", "1e", 0.5, 0.5, 0], ["Sn", "1g", 0.5, 0, 0.5], ["Te", "2m", 0.2604, 0, 0.7558], ["Te", "2n", 0.2614, 0.5, 0.2478]], "relaxed_in": "r²SCAN+rVV10", "starting_structure": "a calculated one from the Alexandria database"}, "ground_state": {"method": "r²SCAN+rVV10", "program": "dft", "energy_above_hull_meV_per_atom": 18, "magnetic_order": "none"}, "notes_on_the_results": {"notes": ["By Löwdin's projections, Sn's valence shell holds 1.92 s and 1.85 p electrons, of which the p orbital along the axis of Vzz holds 0.59 electrons, and the two across it 0.63 each on average. These counts move charge from anions to cations, so they compare only between sites with like neighbours, and to about 0.03 electron. In our tests an imbalance of under 0.2 electron followed the gradient poorly. In a few test crystals an s electron was worth about +3.6 mm/s of shift, and a p electron −0.4."]}, "run_times": {"this_property": ["r²SCAN+rVV10 single point with electric field gradients (8 atoms, 144 k-points): 28 s on 4 vCPUs (Intel Xeon).", "r²SCAN+rVV10 single point (8 atoms, 144 k-points): 38 s on 4 vCPUs (Intel Xeon).", "Together these used 4.4 vCPU-minutes."]}}